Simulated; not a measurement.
{"formula": "Ra4SnI4", "space_group": "C2/m", "property": "relaxed structure and formation energy", "method": {"name": "r²SCAN+rVV10", "program": "our DFT code", "known_error": "On compounds with a large volume per atom in our tests, it missed measured formation enthalpies by 0.06 eV per atom and volumes by 1.7% on average."}, "notes": ["A learned potential took the relaxation's first steps, and DFT finished it. No distortion of lower symmetry was looked for, except any that an order of spins or orbitals brings, so the crystal may be unstable against one.", "The values with spin–orbit coupling rest on a further run, with no atom moved. All the others leave it out. In our tests on six compounds, our DFT code and VASP differed by 0.01 eV per atom on average in the coupling's effect on the formation energy.", "The hull is built from a list of measured and predicted phases of these elements, in the same method. Most of those were relaxed by a learned potential and then loosely by DFT, which in a few left the potential's cell as it was.", "A label such as Ra1 counts that element's sites, in the structure's order.", "The formation energy is relative to bcc Ra, grey Sn and solid I₂.", "Nearly all the compounds of Ra from which the hull is built are copies of like elements' compounds, so a missing competing phase is likelier than usual.", "Radium has no stable isotope, so this crystal is radioactive."], "caution": "Some of these results are doubtful; see the notes after them.", "structure": {"cell": {"a": 17.83, "b": 5.388, "c": 9.773, "beta": 108.66}, "sites": [["Ra", "4i", 0.1671, 0, 0.2927], ["Ra", "4i", 0.4193, 0, 0.1509], ["Sn", "2a", 0, 0, 0], ["I", "4i", 0.2336, 0, 0.8244], ["I", "4i", 0.3879, 0, 0.5183]], "relaxed_in": "r²SCAN+rVV10", "before_relaxation": {"source": "a guess, made by putting other elements into another crystal's structure, with its cell estimated from like compounds, by learned potentials and a fit to DFT's volumes", "space_group": "C2/m", "cell": {"a": 16.566, "b": 5.238, "c": 12.475, "beta": 119.08}, "sites": [["Ra", "4i", 0.1847, 0, 0.2957], ["Ra", "4i", 0.3996, 0, 0.0793], ["Sn", "2a", 0, 0, 0], ["I", "4i", 0.1927, 0, 0.7666], ["I", "4i", 0.4061, 0, 0.5991]]}}, "values": {"formation_energy_eV_per_atom": -1.575, "energy_above_hull_meV_per_atom": 17, "cohesive_energy_eV_per_atom": 3.35, "band_gap_eV": 0.64, "gap_is_direct": false, "least_direct_gap_eV": 0.69, "density_g_per_cm3": 5.71, "volume_Å3_per_atom": 49.42, "magnetic_order": "none", "formation_energy_with_spin_orbit_eV_per_atom": -1.563, "band_gap_with_spin_orbit_eV": 0.62, "least_direct_gap_with_spin_orbit_eV": 0.68, "dimensions_of_bonding": 3, "is_polar": false, "nearest_neighbours_Å": {"Ra–Sn": 3.41, "Ra–I": 3.58}, "neighbours": {"Ra1": "1 Sn at 3.41 Å and 5 I (2 at 3.58, 2 at 3.61 and 1 at 3.85 Å)", "Ra2": "2 Sn at 3.59 Å and 5 I (1 at 3.79, 1 at 3.81 and 3 at 3.89 Å)", "Sn": "6 Ra (2 at 3.41 and 4 at 3.59 Å) [octahedron, angles 83 to 97°]", "I1": "5 Ra (2 at 3.61, 1 at 3.79 and 2 at 3.89 Å)", "I2": "5 Ra at 3.58 to 3.89 Å"}, "lowest_mixture_of_other_formulas": [{"formula": "RaI2", "space_group": "Pnma", "share_of_atoms": 0.667, "formation_energy_eV_per_atom": -2.064, "structure_is_by_analogy": true}, {"formula": "Ra2Sn", "space_group": "Pnma", "share_of_atoms": 0.333, "formation_energy_eV_per_atom": -0.648, "structure_is_by_analogy": true}], "energy_above_that_mixture_meV_per_atom": 17}, "notes_on_the_results": {"notes": ["With a gap as narrow as this crystal's, r²SCAN+rVV10 can put the wrong valley lowest, as it does in Ge.", "The crystal's relaxation moved far from the starting structure.", "Through its 5 I, Ra1 shares a face with 1 Ra, edges with 4 Ra, and corners with 9 Ra (Ra–I–Ra 83 to 164°). Through its 5 I, Ra2 shares a face with 1 Ra, edges with 3 Ra, and corners with 11 Ra (Ra–I–Ra 83 to 164°). That count leaves out Sn.", "Another structure of this formula, one built by analogy with a form of Ba₄SnI₄, in space group C2/m too but with its atoms arranged differently, lies 27 meV per atom above the crystal.", "No moments survive from a start with parallel spins.", "The band gap is indirect, from Γ to the zone-boundary point k = (1, 0, 0). The least direct gap lies at the zone-boundary point k = (1, 0, 0). Here k is in the reciprocal axes of the conventional cell.", "At its size, the gap in r²SCAN+rVV10 is typically 20 to 40% too narrow, by our tests, and can be under half the real one."]}, "run_times": {"relaxation_and_ground_state": ["The learned potential PET-MAD, first guess at the structure, which DFT may not use (9 atoms): 18 s on 4 vCPUs (AMD EPYC).", "Our DFT code, r²SCAN+rVV10 single point, 2 runs (9 atoms): 75 s (36 k-points) and 2.0 min (20 k-points, spin-polarised) on 4 vCPUs (Intel Xeon).", "Our DFT code, r²SCAN+rVV10 relaxation, 3 runs (9 atoms): from 36 s (48 k-points, 2 steps) to 9.0 min (48 k-points, 30 steps) on 16 vCPUs (Intel Xeon), summing to 11 min.", "Our DFT code, r²SCAN+rVV10 single point with band energies, 2 runs (9 atoms, 60 k-points): 25 s (bands at 23 k-points) and 50 s (bands at 109 k-points) on 16 vCPUs (Intel Xeon).", "Our DFT code, r²SCAN+rVV10+SOC single point with band energies (9 atoms, 36 k-points, bands at 11 k-points): 2.3 min on 16 vCPUs (Intel Xeon).", "Together these used 4.0 vCPU-hours."]}}